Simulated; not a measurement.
{"material": "Fd-3m Ti₂C(100) on P6₃/mmc NiSb(10-11)", "family": "joints between two conductors", "design": {"substrate": "NiSb", "film": "Ti2C", "fit": 1}, "method": "One abrupt interface between two stoichiometric slabs in vacuum, at 0 K, with the film strained to the substrate. Indices are on the axes of each space group's standard setting. Each crystal was relaxed beforehand in r²SCAN+rVV10 in VASP. The learned potential PET-MAD ranked its faces and endings, and with D3 chose the arrangement, and but for magnetic metals and some other magnets set the film's thinning and inner displacements and each slab's far face, which DFT holds as they are. r²SCAN+rVV10 in our DFT code (PAW, 480 eV, dipole correction) relaxed up to 6 Å on each side of the interface, and the same atoms of each slab alone, for up to three pairs of endings. The values are those of the pair with the highest work of separation less the cost of its two cuts, which is the potential's less what the bare slabs gain in DFT.", "check_against_measurements": {"summary": "The works were compared with published values for 30 pairs. The 6 pairs of solid elements, whose values rest on estimated surface energies, were 0.27 J/m² off (root mean square), but the 24 of a metal on a carbide, nitride or boride, mostly measured as liquid drops and then raised by 28% (the median by which the solid metals' calculated surface energies exceed their liquids' measured surface tensions), were 1.3 J/m² too high on average, and their differences hardly beat predicting none (1.15 against 1.26 J/m²). The work functions of 41 faces, nearly all of elements, were 0.31 eV off, and 0.11 eV too low on average. Works between other compounds, and the distance, are unchecked. About a fifth of the library was added after this comparison: most of its magnets, ordered alloys and semimetals, every crystal of over 24 atoms, and those with Pr, Nd or a noble gas.", "properties": {"work of separation": {"bar": "missed, with an error in a change of 1.18 J/m², against a bar of 0.45 and 1.44 for predicting no change", "least_change_taken_as_resolved": "1.45 J/m²"}, "contact potential": {"bar": "missed, with an error in a change of 0.41 eV, against a bar of 0.30 and 0.82 for predicting no change", "least_change_taken_as_resolved": "0.45 eV"}}}, "warnings": ["Nothing tests how far the two crystals would react in time, or whether this interface could be grown. Other faces, endings or oxygen contents can give very different values."], "substrate": {"formula": "NiSb", "space_group": "P6_3/mmc", "lattice_lengths_A": [3.915, 3.915, 5.102], "face": "(10-11)", "cells_in_the_ending": 1, "outer_planes_before_relaxing": "Ni, NiSb at 1.3 Å, Sb at 1.6 Å, Ni at 2.8 Å", "on_the_relaxed_bare_face": "each element's outermost atom lies at a depth of 0.0 Å for Ni and 0.7 Å for Sb", "bare_work_function_eV": 4.45}, "film": {"formula": "Ti2C", "space_group": "Fd-3m", "lattice_lengths_A": [8.612, 8.612, 8.612], "face": "(100)", "cells_in_the_ending": 1, "outer_planes_before_relaxing": "Ti₄C₂, Ti₄C₂ at 2.2 Å", "on_the_relaxed_bare_face": "each element's outermost atom lies at a depth of 0.0 Å for C and 0.2 Å for Ti", "note": "The lattice lengths are the unstrained crystal's, and the bare levels the strained film's.", "bare_work_function_eV": 3.9}, "fit": "2 cells of Ti₂C(100) on 3 of NiSb(10-11), with [010] along [1-10-1], in 71.9 Å² and 132 atoms; the film is strained by +0.6% and −3.6% in the plane and +1.6% along its normal", "values": {"work_of_separation_J_per_m2": 3.04, "shortest_distance_across_A": 1.88, "contact_potential_eV": -0.56}, "standard_errors": {}, "definitions": {"work_of_separation_J_per_m2": "The energy to part the interface into two relaxed slabs, with the film still strained.", "shortest_distance_across_A": "The shortest distance between an atom of the substrate and one of the film.", "contact_potential_eV": "The film's work function less the substrate's, on the bare faces that join."}, "search": ["the learned potential PET-MAD, with D3's dispersion, relaxed 32 placings of 2 pairs of endings, and has a work of separation of 3.35 J/m² for this one", "NiSb ends, before relaxing and in one cell of its face, in Ni, NiSb at 1.3 Å, Sb at 1.6 Å, Ni at 2.8 Å", "Ti₂C ends, before relaxing and in one cell of its face, in Ti₄C₂, Ti₄C₂ at 2.2 Å"], "other_endings": ["in the same DFT with NiSb ending in NiSb, Sb at 0.5 Å, Ni at 1.6 Å, NiSb at 2.9 Å, which ranks 0.81 J/m² behind: contact potential −0.80 eV and work of separation 2.23 J/m², with a bare work function of 4.70 eV for NiSb and Ti–Ni nearest across (its joined cell's furthest atom, of Sb, moved 0.25 Å)"], "bonding": "shortest distance across 1.88 Å (C–Ni, the film's atom first); contacts within 1.17 times their covalent radii and 0.7 Å of both atoms' shortest: C–Ni 4.2 per nm² at 1.88–1.92 Å, Ti–Ni 11.1 per nm² at 2.45–3.14 Å, Ti–Sb 11.1 per nm² at 2.89–3.26 Å", "structure": {"cell_A": [[-5.872, -6.125, 0.0], [5.872, -6.125, 0.0], [0.0, 0.0, 38.4]], "symbols": "Sb Ni Sb Ni Sb Ni Sb Ni Sb Ni Sb Ni Sb Ni Sb Ni Sb Ni Sb Ni Sb Ni Sb Ni Sb Ni Sb Ni Sb Ni Sb Ni Sb Ni Sb Ni Sb Ni Sb Ni Sb Ni Sb Ni Sb Ni Sb Ni Sb Ni Sb Ni Sb Ni Sb Ni Sb Ni Sb Ni Ti Ti C C Ti Ti Ti Ti C C Ti Ti Ti Ti C C Ti Ti Ti Ti C C Ti Ti Ti Ti C C Ti Ti Ti Ti C C Ti Ti Ti Ti C C Ti Ti Ti Ti C C Ti Ti Ti Ti C C Ti Ti Ti Ti C C Ti Ti Ti Ti C C Ti Ti Ti Ti C C Ti Ti", "substrate_atoms": 60, "positions_from_the_learned_potential_A": [[-0.0, -0.81, 6.54], [-0.0, -5.31, 7.01], [-1.96, -3.72, 7.0], [3.91, -7.51, 8.22], [-0.0, -5.18, 9.44], [-1.96, -3.51, 9.62], [-0.0, -1.8, 9.83], [-1.96, -5.63, 11.06], [-1.96, -3.32, 12.22], [-0.0, -1.63, 12.45], [-0.0, -6.07, 12.69], [-0.0, -3.75, 13.86], [0.01, -1.45, 15.07], [0.03, -5.92, 15.18], [-1.98, -4.19, 15.51], [3.96, -8.04, 16.74], [0.1, -5.59, 17.6], [-2.02, -4.02, 18.11], [-0.1, -2.47, 18.65], [-1.55, -6.15, 19.21], [-1.96, -6.94, 6.54], [3.91, -5.31, 7.01], [1.96, -3.72, 7.0], [-3.92, -7.51, 8.22], [3.91, -5.18, 9.44], [1.96, -3.51, 9.62], [-1.96, -7.93, 9.83], [1.96, -5.63, 11.06], [1.96, -3.32, 12.22], [-1.96, -7.75, 12.45], [3.91, -6.07, 12.69], [-1.96, -9.88, 13.86], [-1.95, -7.57, 15.06], [3.88, -5.92, 15.2], [1.96, -4.14, 15.46], [-3.89, -8.03, 16.7], [3.81, -5.61, 17.65], [1.93, -3.91, 18.13], [-1.93, -8.52, 18.55], [1.93, -6.16, 19.13], [1.95, -6.94, 6.54], [-3.92, -5.31, 7.01], [-0.0, -9.85, 7.0], [-0.0, -7.51, 8.22], [-3.92, -5.18, 9.44], [-0.0, -9.63, 9.62], [1.95, -7.93, 9.83], [-0.0, -11.75, 11.06], [0.0, -9.44, 12.22], [1.96, -7.75, 12.45], [-3.91, -6.07, 12.69], [1.96, -9.88, 13.86], [1.96, -7.63, 15.08], [-3.91, -5.9, 15.32], [0.02, -10.33, 15.52], [-0.03, -8.04, 16.72], [-3.91, -5.8, 18.0], [-0.03, -10.14, 18.1], [1.91, -8.69, 18.75], [5.55, -6.16, 19.19], [-0.85, -8.94, 31.67], [1.96, -2.82, 31.67], [0.56, -10.47, 31.86], [0.56, -1.29, 31.85], [1.97, -5.88, 31.69], [5.02, -5.88, 31.69], [0.56, -1.24, 29.65], [0.56, -10.51, 29.65], [4.97, -5.88, 29.61], [2.02, -5.88, 29.61], [3.5, -4.41, 29.56], [3.49, -7.35, 29.56], [2.06, -5.88, 27.5], [4.93, -5.88, 27.5], [3.49, -7.41, 27.45], [3.5, -4.34, 27.45], [-0.94, -8.94, 27.38], [2.06, -2.82, 27.38], [3.5, -4.29, 25.35], [3.5, -7.46, 25.35], [2.03, -8.93, 25.27], [-0.91, -2.82, 25.27], [0.55, -1.36, 25.23], [0.56, -10.4, 25.2], [-0.88, -2.81, 23.15], [2.0, -8.93, 23.16], [0.56, -10.46, 23.1], [0.56, -1.27, 23.18], [1.99, -5.87, 23.04], [4.99, -5.87, 23.07], [0.5, -7.34, 21.02], [0.59, -10.56, 20.99], [4.98, -5.88, 21.0], [2.06, -5.9, 20.99], [3.52, -4.47, 20.61], [3.55, -7.36, 20.85], [-0.85, -2.82, 31.67], [1.96, -8.94, 31.67], [0.56, -4.34, 31.86], [0.56, -7.42, 31.85], [-3.91, -5.88, 31.69], [-0.85, -5.88, 31.69], [0.56, -7.37, 29.65], [0.56, -4.39, 29.65], [-0.9, -5.88, 29.61], [-3.85, -5.88, 29.61], [-2.38, -4.41, 29.56], [-2.38, -7.35, 29.56], [-3.81, -5.88, 27.5], [-0.94, -5.88, 27.5], [-2.38, -7.41, 27.45], [-2.38, -4.34, 27.45], [-0.94, -2.82, 27.38], [2.06, -8.94, 27.38], [-2.38, -4.28, 25.36], [-2.38, -7.47, 25.34], [2.03, -2.83, 25.28], [-0.91, -8.94, 25.27], [0.56, -7.46, 25.2], [0.56, -4.29, 25.18], [-0.87, -8.95, 23.15], [1.99, -2.83, 23.16], [0.56, -4.34, 23.06], [0.56, -7.4, 23.1], [-3.88, -5.84, 23.15], [-0.87, -5.85, 23.08], [0.62, -1.23, 21.13], [0.55, -4.45, 20.91], [-0.97, -5.87, 21.02], [-3.82, -5.87, 21.05], [-2.43, -4.42, 20.85], [-2.42, -7.39, 21.15]], "relaxed_positions_A": [[-0.0, -0.81, 6.54], [-0.0, -5.31, 7.01], [-1.96, -3.72, 7.0], [3.91, -7.51, 8.22], [-0.0, -5.18, 9.44], [-1.96, -3.51, 9.62], [-0.0, -1.8, 9.83], [-1.96, -5.63, 11.06], [-1.96, -3.32, 12.22], [0.0, -1.63, 12.45], [0.0, -6.07, 12.69], [0.0, -3.75, 13.86], [-0.0, -1.46, 15.08], [0.04, -5.91, 15.2], [-1.97, -4.19, 15.52], [3.96, -8.03, 16.75], [0.1, -5.6, 17.66], [-2.01, -4.01, 18.14], [-0.07, -2.44, 18.61], [-1.61, -6.14, 19.24], [-1.96, -6.94, 6.54], [3.91, -5.31, 7.01], [1.96, -3.72, 7.0], [-3.92, -7.51, 8.22], [3.91, -5.18, 9.44], [1.96, -3.51, 9.62], [-1.96, -7.93, 9.83], [1.96, -5.63, 11.06], [1.96, -3.32, 12.22], [-1.96, -7.75, 12.45], [3.91, -6.07, 12.69], [-1.96, -9.88, 13.86], [-1.95, -7.58, 15.06], [3.88, -5.91, 15.22], [1.96, -4.14, 15.48], [-3.9, -8.03, 16.7], [3.83, -5.62, 17.69], [1.94, -3.92, 18.18], [-1.94, -8.51, 18.52], [1.95, -6.18, 19.17], [1.95, -6.94, 6.54], [-3.92, -5.31, 7.01], [-0.0, -9.85, 7.0], [-0.0, -7.51, 8.22], [-3.92, -5.18, 9.44], [-0.0, -9.63, 9.62], [1.95, -7.93, 9.83], [-0.0, -11.75, 11.06], [0.0, -9.44, 12.22], [1.96, -7.75, 12.45], [-3.91, -6.07, 12.69], [1.96, -9.88, 13.86], [1.96, -7.64, 15.1], [-3.91, -5.9, 15.3], [0.01, -10.32, 15.52], [-0.03, -8.02, 16.74], [-3.91, -5.78, 17.97], [-0.02, -10.14, 18.12], [1.91, -8.67, 18.74], [5.61, -6.15, 19.22], [-0.85, -8.96, 31.75], [1.96, -2.83, 31.75], [0.55, -10.48, 31.94], [0.56, -1.31, 31.94], [1.96, -5.9, 31.77], [5.02, -5.9, 31.77], [0.55, -1.26, 29.73], [0.56, -10.53, 29.73], [4.97, -5.9, 29.69], [2.02, -5.9, 29.69], [3.49, -4.42, 29.65], [3.49, -7.37, 29.65], [2.06, -5.89, 27.59], [4.93, -5.89, 27.59], [3.49, -7.43, 27.54], [3.49, -4.36, 27.54], [-0.94, -8.96, 27.46], [2.06, -2.83, 27.46], [3.49, -4.31, 25.43], [3.49, -7.48, 25.43], [2.02, -8.95, 25.34], [-0.91, -2.84, 25.34], [0.55, -1.37, 25.29], [0.55, -10.41, 25.26], [-0.88, -2.82, 23.22], [2.0, -8.95, 23.21], [0.55, -10.48, 23.15], [0.55, -1.28, 23.23], [1.99, -5.89, 23.07], [4.99, -5.88, 23.1], [0.5, -7.38, 21.03], [0.58, -10.57, 21.03], [4.98, -5.91, 21.02], [2.06, -5.91, 21.03], [3.53, -4.47, 20.63], [3.56, -7.39, 20.85], [-0.85, -2.83, 31.75], [1.96, -8.96, 31.75], [0.55, -4.36, 31.94], [0.56, -7.43, 31.94], [-3.91, -5.9, 31.77], [-0.86, -5.9, 31.77], [0.55, -7.38, 29.73], [0.56, -4.4, 29.73], [-0.91, -5.9, 29.69], [-3.86, -5.9, 29.69], [-2.38, -4.42, 29.65], [-2.38, -7.37, 29.65], [-3.81, -5.89, 27.59], [-0.95, -5.89, 27.59], [-2.38, -7.43, 27.54], [-2.38, -4.36, 27.54], [-0.94, -2.83, 27.46], [2.06, -8.96, 27.46], [-2.38, -4.3, 25.43], [-2.38, -7.49, 25.42], [2.02, -2.84, 25.35], [-0.91, -8.95, 25.34], [0.56, -7.48, 25.25], [0.56, -4.31, 25.24], [-0.87, -8.97, 23.22], [1.98, -2.84, 23.22], [0.56, -4.36, 23.1], [0.56, -7.42, 23.14], [-3.89, -5.87, 23.19], [-0.87, -5.88, 23.11], [0.62, -1.28, 21.17], [0.55, -4.45, 20.94], [-0.97, -5.9, 21.03], [-3.83, -5.9, 21.07], [-2.43, -4.43, 20.87], [-2.43, -7.43, 21.15]], "largest_force_eV_per_A": 0.026}, "run_times": ["structure search with the learned potential PET-MAD and D3 (132 atoms): 269 s on 16 vCPUs (AMD EPYC).", "r²SCAN+rVV10 relaxation of a slab in our DFT code, 5 runs (60 to 132 atoms): 50 to 401 s each on 16 vCPUs (Intel Xeon).", "r²SCAN+rVV10 single point of a slab in our DFT code, 5 runs (60 to 132 atoms): 79 to 326 s each on 16 vCPUs (AMD EPYC, Intel Xeon)."]}